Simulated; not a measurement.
{"formula": "TaNbSb4", "space_group": "Cm", "property": "electric field gradients and quadrupole couplings", "method": {"name": "r²SCAN", "program": "dft", "known_error": "In our tests on 74 crystals, 83 quadrupole couplings of various elements lay typically 10% from the measured ones, and within 25% four times in five, though small ones can be far off."}, "notes": ["The gradients are for atoms at rest. Vzz is the tensor's principal value of largest size. A coupling is the size of eQVzz/h, for the isotope's tabulated quadrupole moment Q (Stone, IAEA, INDC(NDS)-0833, 2021). A site's number counts its element's sites in the structure's order.", "Spin–orbit coupling is left out, which can move the gradients at and beside Ta and Sb. In our tests it moved some heavy elements' by next to nothing, and Bi's in Bi₂Se₃ by over half."], "caution": "Some of these results are doubtful; see the notes after them.", "structure": {"cell": {"a": 10.278, "b": 3.683, "c": 8.379, "beta": 120.27}, "sites": [["Ta", "2a", 0, 0, 0], ["Nb", "2a", 0.303, 0, 0.3801], ["Sb", "2a", 0.0031, 0, 0.6558], ["Sb", "2a", 0.3003, 0, 0.7257], ["Sb", "2a", 0.5562, 0, 0.2995], ["Sb", "2a", 0.7469, 0, 0.0803]], "relaxed_in": "r²SCAN", "starting_structure": "a calculated one from the Open Quantum Materials Database"}, "values": {"sites": {"Ta": {"Vzz_1e21_V_per_m2": -17.4, "asymmetry": 0.28, "isotope": "181Ta", "quadrupole_coupling_size_MHz": 1335, "highest_NQR_line_MHz": 284}, "Nb": {"Vzz_1e21_V_per_m2": -6.51, "asymmetry": 0.31, "isotope": "93Nb", "quadrupole_coupling_size_MHz": 50.4, "highest_NQR_line_MHz": 8.33}, "Sb1": {"Vzz_1e21_V_per_m2": -22.1, "asymmetry": 0.65, "Vzz_axis": "at 79° to its shortest bond (to Sb)", "isotope": "121Sb", "quadrupole_coupling_size_MHz": 290, "highest_NQR_line_MHz": 81.2}, "Sb2": {"Vzz_1e21_V_per_m2": -20.4, "asymmetry": 0.86, "Vzz_axis": "at 77° to its shortest bond (to Sb)", "isotope": "121Sb", "quadrupole_coupling_size_MHz": 268, "highest_NQR_line_MHz": 72.5}, "Sb3": {"Vzz_1e21_V_per_m2": -8.24, "asymmetry": 0.56, "Vzz_axis": "at 46° to its shortest bond (to Ta)", "isotope": "121Sb", "quadrupole_coupling_size_MHz": 108, "highest_NQR_line_MHz": 30.8}, "Sb4": {"Vzz_1e21_V_per_m2": -7.72, "asymmetry": 0.53, "Vzz_axis": "at 48° to its shortest bond (to Nb)", "isotope": "121Sb", "quadrupole_coupling_size_MHz": 101, "highest_NQR_line_MHz": 29.0}}}, "ground_state": {"method": "r²SCAN", "program": "dft", "energy_above_hull_meV_per_atom": 0, "magnetic_order": "none"}, "notes_on_the_results": {"notes": ["By Löwdin's projections, Sb1's p orbital along the axis of Vzz holds 1.25 electrons, and the two across it 1.03 each on average; Sb2's p orbital along the axis of Vzz holds 1.25 electrons, and the two across it 1.04 each on average; Sb3's p orbital along the axis of Vzz holds 1.20 electrons, and the two across it 1.11 each on average. These counts move charge from anions to cations, so they compare only between sites with like neighbours, and to about 0.03 electron. In our tests such counts followed large changes of a gradient, but not always those of about 10%.", "At Ta and Nb, a coarser mesh of k-points may change the gradient by up to a quarter, or by 0.04 × 10²¹ V/m² where it is small.", "Where the asymmetry is near 1, Vzz's sign and axis say little."]}, "run_times": {"this_property": ["r²SCAN single point with electric field gradients, 2 runs (6 atoms): 23 s (1,470 k-points) and 36 s (3,072 k-points) on 16 vCPUs (AMD EPYC).", "r²SCAN single point (6 atoms, 756 k-points): 65 s on 4 vCPUs (AMD EPYC).", "Together these used 20 vCPU-minutes."]}}